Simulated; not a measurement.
{"material": "Nb(110) on LiYF₄(112) (scheelite structure)", "family": "metal films on oxides and halides", "design": {"metal": "Nb(110)", "substrate": "LiYF4(112)"}, "interface": "Nb(110) on LiYF₄(112) (scheelite structure)", "metal_structure": "bcc", "model": "A clean film on a clean face, at 0 K. It is strained to a common cell with at least six of its atoms to a layer, and never to a smaller one or a multiple of that, even where the two lattices match, so it usually meets the face at many different sites. The work of adhesion is the work to part them, or twice the metal's surface energy if that is less. The contact angle follows from it by the Young–Dupré equation.", "method": "r²SCAN+rVV10 with PAW at 450 eV, in the DFT code. The learned potential PET-MAD searched for the face's reconstruction and the film's placing, and DFT relaxed the lowest that it found, with the ceramic's lower half held and the film's outer layers rigid. There is no dipole correction. Each material's crystal and surface energy, and an insulator's band edges, were calculated once beforehand, and aren't among this design's timed runs.", "check_against_measurements": {"summary": "The work of adhesion was compared with published wetting, mostly read at second hand (Harding 1970, Ogino 1973, Li 1992, Gladkikh 2015, and others). Nearly all is of liquid drops, whose works were divided by 0.78, the median ratio of the liquids' measured tensions to the calculated surface energies. On 46 pairs, changes were 0.73 J/m² off, against 0.84 for predicting none, but changes of substrate alone were no better than predicting none, and Fe, Co and Ni on silica came out about 1 J/m² too low. So the least change is supported only for a change of metal. A single contact angle, fitted to all pairs, does better, at 0.60. Pairs that reacted in the laboratory were left out, though some are allowed here, such as Ti on MgO. The angle was not scored, and the height and the barrier are unchecked. Three pairs that were found later, on Y₂O₃ and BaTiO₃, were missed by 0.4 to 0.6 J/m², and leave those figures nearly as they are. Only 16 of the listed crystals were compared, so the rest are unchecked, as are films of Sb, Bi and compounds.", "properties": {"work of adhesion": {"bar": "missed, with an error in a change of 0.73 J/m² where at most 0.45 was allowed, and 73% of signs right where 80% were needed", "least_change_taken_as_resolved": "0.8 J/m²"}}, "failed": {"a work of adhesion's change between two substrates": "an error in a change of 0.68 J/m², against a bar of 0.45 and 0.60 for predicting no change"}}, "work_of_adhesion_J_per_m2": 0.81, "work_to_part_J_per_m2": 0.81, "work_to_part_before_sides_relax_J_per_m2": 1.29, "work_to_part_by_PET_MAD_J_per_m2": 0.56, "given_back_as_sides_relax_J_per_m2": {"film": 0.14, "ceramic": 0.34}, "contact_angle_degrees": 132, "metal_surface_energy_J_per_m2": 2.48, "ceramic_surface_energy_mean_of_both_faces_J_per_m2": 0.75, "first_layer_above_highest_ceramic_atom_angstrom": 2.09, "first_layer_to_nearest_ceramic_atom": {"Nb–F": {"least_angstrom": 2.18, "mean_angstrom": 2.87, "film_atoms": 12, "film_atoms_near_the_least": 6, "near_means_within_angstrom": 0.35}, "Nb–Li": {"least_angstrom": 3.33, "mean_angstrom": 3.88, "film_atoms": 12, "film_atoms_near_the_least": 6, "near_means_within_angstrom": 0.35}, "Nb–Y": {"least_angstrom": 3.44, "mean_angstrom": 3.89, "film_atoms": 12, "film_atoms_near_the_least": 8, "near_means_within_angstrom": 0.35}}, "in_the_top_angstrom_of_a_cell_of_the_bare_face": "4 F", "area_angstrom2": 93.8, "film_principal_strains": [0.0387, -0.0195], "angle_as_laid_between_film_shortest_in_plane_bond_and_face_shortest_repeat_degrees": 56.3, "k_mesh": [4, 2, 1], "electron_barrier_with_HSE06_edges_eV": 3.52, "ceramic_HSE06_gap_on_its_mesh_eV": 10.41, "barrier_range_over_the_middle_atoms_eV": 0.59, "barrier_definition": "The bulk's HSE06 conduction edge, lined up on the electrostatic potential at the slab's middle atoms, less the slab's r²SCAN+rVV10 Fermi level. The range is the span of those atoms' line-ups. That span is between single sites of a thin, relaxed slab, and isn't the mean's error. In 173 test designs the innermost atoms alone moved the mean by at most about 0.25 eV.", "bulk_HSE06_and_r2SCAN_edges_seconds_on_16_CPUs": 134, "crystals": ["LiYF₄ is indexed in I41/a, with a = 5.135 Å, c = 10.692 Å, as DFT relaxed it. It started from the Crystallography Open Database's entry 2001129, which PET-MAD relaxed first."], "structure_relaxed_by_PET_MAD": {"cell_angstrom": [[0.0, 6.462, 0.0], [-14.523, 0.0, 0.0], [0.0, 0.0, 28.464]], "elements": ["F", "F", "F", "F", "F", "F", "F", "F", "Li", "Li", "Li", "Li", "Y", "Y", "Y", "Y", "F", "F", "F", "F", "F", "F", "F", "F", "F", "F", "F", "F", "F", "F", "F", "F", "Li", "Li", "Li", "Li", "Y", "Y", "Y", "Y", "F", "F", "F", "F", "F", "F", "F", "F", "F", "F", "F", "F", "F", "F", "F", "F", "Li", "Li", "Li", "Li", "Y", "Y", "Y", "Y", "F", "F", "F", "F", "F", "F", "F", "F", "Nb", "Nb", "Nb", "Nb", "Nb", "Nb", "Nb", "Nb", "Nb", "Nb", "Nb", "Nb", "Nb", "Nb", "Nb", "Nb", "Nb", "Nb", "Nb", "Nb", "Nb", "Nb", "Nb", "Nb", "Nb", "Nb", "Nb", "Nb", "Nb", "Nb", "Nb", "Nb", "Nb", "Nb", "Nb", "Nb", "Nb", "Nb", "Nb", "Nb", "Nb", "Nb", "Nb", "Nb", "Nb", "Nb", "Nb", "Nb"], "positions_angstrom": [[-1.198, 0.809, 5.5], [-8.459, 0.809, 5.5], [-5.635, 1.029, 5.938], [-12.896, 1.029, 5.938], [-3.721, 5.167, 5.834], [-10.982, 5.167, 5.834], [-7.106, 4.51, 6.214], [-14.367, 4.51, 6.214], [-5.363, 5.692, 6.499], [-12.624, 5.692, 6.499], [-3.734, 2.269, 6.659], [-10.995, 2.269, 6.659], [-1.832, 5.529, 6.69], [-9.093, 5.529, 6.69], [-14.495, 2.245, 6.705], [-7.234, 2.245, 6.705], [-2.033, 3.228, 6.669], [-9.295, 3.228, 6.669], [-5.236, 2.961, 7.533], [-12.498, 2.961, 7.533], [-3.098, 0.779, 7.56], [-10.359, 0.779, 7.56], [-0.351, 0.409, 7.892], [-7.612, 0.409, 7.892], [-5.026, 5.452, 8.483], [-12.287, 5.452, 8.483], [-2.23, 5.169, 8.842], [-9.491, 5.169, 8.842], [-0.229, 3.07, 8.804], [-7.491, 3.07, 8.804], [-3.422, 2.619, 9.544], [-10.683, 2.619, 9.544], [-1.815, 3.574, 9.684], [-9.077, 3.574, 9.684], [0.0, 0.343, 9.683], [-7.261, 0.343, 9.683], [-5.446, 3.574, 9.684], [-12.707, 3.574, 9.684], [-3.631, 0.343, 9.683], [-10.892, 0.343, 9.683], [-5.66, 1.308, 9.91], [-12.934, 1.28, 10.016], [-1.607, 0.802, 10.597], [-8.874, 0.774, 10.614], [-6.859, 5.175, 10.561], [-14.113, 5.155, 10.575], [-4.076, 4.963, 10.892], [-11.33, 4.954, 10.913], [-1.357, 3.293, 11.543], [-8.697, 3.379, 11.59], [-5.859, 3.184, 11.941], [-13.102, 3.138, 11.83], [-3.854, 1.109, 11.949], [-11.104, 1.027, 11.911], [-7.061, 0.614, 12.647], [-14.277, 0.426, 12.626], [-5.448, 1.528, 12.753], [-12.853, 1.386, 12.103], [-3.625, 4.754, 12.666], [-10.86, 4.554, 12.694], [-1.84, 1.448, 12.778], [-9.114, 1.486, 12.771], [-14.523, 4.669, 12.722], [-7.234, 4.82, 12.709], [-2.003, 5.68, 12.73], [-9.323, 5.675, 12.926], [-5.19, 5.349, 13.559], [-12.48, 4.791, 13.71], [-2.953, 3.332, 13.656], [-10.411, 2.983, 13.743], [-0.249, 2.677, 13.769], [-7.75, 3.054, 13.946], [-14.991, 5.791, 16.155], [-17.386, 7.178, 16.167], [-9.976, 5.869, 16.017], [-12.491, 7.505, 16.201], [-14.906, 8.999, 15.918], [-17.336, 3.909, 15.783], [-5.247, 5.52, 15.722], [-7.618, 7.149, 16.093], [-10.214, 8.998, 15.895], [-12.542, 4.354, 15.828], [-5.189, 8.757, 16.187], [-7.624, 3.975, 15.992], [-14.938, 4.113, 18.27], [-17.371, 5.64, 18.285], [-10.084, 4.138, 18.232], [-12.49, 5.765, 18.281], [-14.924, 7.341, 18.335], [-17.328, 8.908, 18.281], [-5.231, 4.027, 18.25], [-7.645, 5.67, 18.29], [-10.075, 7.354, 18.286], [-12.503, 9.029, 18.288], [-5.242, 7.25, 18.325], [-7.678, 8.927, 18.273], [-14.924, 5.708, 20.634], [-17.345, 7.323, 20.634], [-10.084, 5.708, 20.634], [-12.504, 7.323, 20.634], [-14.924, 8.939, 20.634], [-17.345, 4.092, 20.634], [-5.243, 5.708, 20.634], [-7.663, 7.323, 20.634], [-10.084, 8.939, 20.634], [-12.504, 4.092, 20.634], [-5.243, 8.939, 20.634], [-7.663, 4.092, 20.634], [-14.924, 4.092, 22.964], [-17.345, 5.708, 22.964], [-10.084, 4.092, 22.964], [-12.504, 5.708, 22.964], [-14.924, 7.323, 22.964], [-17.345, 8.939, 22.964], [-5.243, 4.092, 22.964], [-7.663, 5.708, 22.964], [-10.084, 7.323, 22.964], [-12.504, 8.939, 22.964], [-5.243, 7.323, 22.964], [-7.663, 8.939, 22.964]]}, "structure_relaxed_by_DFT": {"cell_angstrom": [[0.0, 6.462, 0.0], [-14.523, 0.0, 0.0], [0.0, 0.0, 28.464]], "elements": ["F", "F", "F", "F", "F", "F", "F", "F", "Li", "Li", "Li", "Li", "Y", "Y", "Y", "Y", "F", "F", "F", "F", "F", "F", "F", "F", "F", "F", "F", "F", "F", "F", "F", "F", "Li", "Li", "Li", "Li", "Y", "Y", "Y", "Y", "F", "F", "F", "F", "F", "F", "F", "F", "F", "F", "F", "F", "F", "F", "F", "F", "Li", "Li", "Li", "Li", "Y", "Y", "Y", "Y", "F", "F", "F", "F", "F", "F", "F", "F", "Nb", "Nb", "Nb", "Nb", "Nb", "Nb", "Nb", "Nb", "Nb", "Nb", "Nb", "Nb", "Nb", "Nb", "Nb", "Nb", "Nb", "Nb", "Nb", "Nb", "Nb", "Nb", "Nb", "Nb", "Nb", "Nb", "Nb", "Nb", "Nb", "Nb", "Nb", "Nb", "Nb", "Nb", "Nb", "Nb", "Nb", "Nb", "Nb", "Nb", "Nb", "Nb", "Nb", "Nb", "Nb", "Nb", "Nb", "Nb"], "positions_angstrom": [[-1.198, 0.809, 5.5], [-8.459, 0.809, 5.5], [-5.635, 1.029, 5.938], [-12.896, 1.029, 5.938], [-3.721, 5.167, 5.834], [-10.982, 5.167, 5.834], [-7.106, 4.51, 6.214], [-14.367, 4.51, 6.214], [-5.363, 5.692, 6.499], [-12.624, 5.692, 6.499], [-3.734, 2.269, 6.659], [-10.995, 2.269, 6.659], [-1.832, 5.529, 6.69], [-9.093, 5.529, 6.69], [-14.495, 2.245, 6.705], [-7.234, 2.245, 6.705], [-2.033, 3.228, 6.669], [-9.295, 3.228, 6.669], [-5.236, 2.961, 7.533], [-12.498, 2.961, 7.533], [-3.098, 0.779, 7.56], [-10.359, 0.779, 7.56], [-0.351, 0.409, 7.892], [-7.612, 0.409, 7.892], [-5.026, 5.452, 8.483], [-12.287, 5.452, 8.483], [-2.23, 5.169, 8.842], [-9.491, 5.169, 8.842], [-0.229, 3.07, 8.804], [-7.491, 3.07, 8.804], [-3.422, 2.619, 9.544], [-10.683, 2.619, 9.544], [-1.815, 3.574, 9.684], [-9.077, 3.574, 9.684], [0.0, 0.343, 9.683], [-7.261, 0.343, 9.683], [-5.446, 3.574, 9.684], [-12.707, 3.574, 9.684], [-3.631, 0.343, 9.683], [-10.892, 0.343, 9.683], [-5.657, 1.311, 9.832], [-12.909, 1.298, 9.85], [-1.621, 0.836, 10.512], [-8.869, 0.821, 10.52], [-6.858, 5.177, 10.495], [-14.128, 5.15, 10.513], [-4.092, 4.972, 10.877], [-11.335, 4.954, 10.898], [-1.367, 3.31, 11.495], [-8.638, 3.36, 11.522], [-5.846, 3.181, 11.877], [-13.137, 3.118, 11.787], [-3.862, 1.119, 11.896], [-11.099, 1.061, 11.874], [-7.026, 0.624, 12.518], [-14.276, 0.466, 12.512], [-5.445, 1.565, 12.747], [-12.749, 1.514, 12.603], [-3.624, 4.807, 12.67], [-10.849, 4.614, 12.699], [-1.832, 1.478, 12.735], [-9.079, 1.494, 12.71], [-14.542, 4.705, 12.675], [-7.229, 4.828, 12.654], [-2.011, 5.716, 12.608], [-9.286, 5.692, 12.703], [-5.218, 5.27, 13.549], [-12.502, 4.765, 13.635], [-2.91, 3.378, 13.612], [-10.363, 3.018, 13.645], [-0.242, 2.714, 13.716], [-7.664, 3.046, 13.878], [-15.005, 5.772, 16.101], [-17.401, 7.132, 16.112], [-10.016, 5.838, 16.036], [-12.534, 7.541, 16.162], [-14.945, 9.004, 15.887], [-17.319, 3.883, 15.761], [-5.268, 5.472, 15.755], [-7.694, 7.112, 16.063], [-10.251, 9.052, 15.838], [-12.581, 4.414, 15.795], [-5.243, 8.69, 16.148], [-7.716, 3.964, 15.945], [-14.959, 4.108, 18.224], [-17.382, 5.6, 18.234], [-10.121, 4.138, 18.199], [-12.525, 5.804, 18.227], [-14.959, 7.348, 18.25], [-17.348, 8.871, 18.2], [-5.263, 3.976, 18.186], [-7.678, 5.633, 18.248], [-10.101, 7.364, 18.216], [-12.541, 9.055, 18.216], [-5.278, 7.207, 18.233], [-7.716, 8.897, 18.2], [-14.953, 5.694, 20.518], [-17.374, 7.31, 20.518], [-10.112, 5.694, 20.518], [-12.533, 7.31, 20.518], [-14.953, 8.925, 20.518], [-17.374, 4.079, 20.518], [-5.271, 5.694, 20.518], [-7.692, 7.31, 20.518], [-10.112, 8.925, 20.518], [-12.533, 4.079, 20.518], [-5.271, 8.925, 20.518], [-7.692, 4.079, 20.518], [-14.953, 4.079, 22.849], [-17.374, 5.694, 22.849], [-10.112, 4.079, 22.849], [-12.533, 5.694, 22.849], [-14.953, 7.31, 22.849], [-17.374, 8.925, 22.849], [-5.271, 4.079, 22.849], [-7.692, 5.694, 22.849], [-10.112, 7.31, 22.849], [-12.533, 8.925, 22.849], [-5.271, 7.31, 22.849], [-7.692, 8.925, 22.849]]}, "run_times": ["search of a film's placings with PET-MAD (120 atoms): 122 s on 16 vCPUs (AMD EPYC).", "r²SCAN+rVV10 relaxation of a slab, 5 runs (48 to 120 atoms): 38 to 402 s each on 16 vCPUs (AMD EPYC, Intel Xeon).", "r²SCAN+rVV10 levels of a slab (120 atoms): 77 s on 16 vCPUs (AMD EPYC)."]}